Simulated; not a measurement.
{"material": "amorphous SiO₂/largely crystalline HfO₂ with an oxide layer of 75% Ba and 25% Ge", "family": "dipole layers between amorphous silica and largely crystalline hafnia", "design": {"dopant": "Ba", "codopant": "Ge", "share": 25}, "added_cations_1e14_per_cm2": {"Ba": 5.44, "Ge": 1.81}, "method": "Learned potentials made this structure. NEP89 quenched the two films, and PET-MAD relaxed them, and then, with every mass set to 25 u, melted the middle of the stack at 5000 K, held it at 3200 K for 4.5 ps, cooled it to 1400 K in 9 ps and then to 100 K, and relaxed it. r²SCAN at 500 eV (PAW, Γ point, dipole correction) then relaxed it for up to 12 steps, towards 0.12 eV/Å. Atoms tagged 0 stayed where the potentials put them, and those tagged 2 moved as one body. The undoped stacks' and crystalline oxides' values were calculated beforehand in the DFT code, with the same PAW files. A threshold shift is the vacuum step of a blank, which is the same stack with a layer of HfO₂, less this stack's.", "check_against_measurements": "This method missed its check: for six elements, differences between mean shifts were 0.32 V off, where 0.25 was allowed and predicting no change gives 0.44. That supports a large change's direction, and not its size. The other quantities are unchecked. No measured shift was compared for Ba. No measured shift was compared for Ge.", "limits": "There is no silicon channel, gate metal or fixed charge, and the layer was put at the interface by hand. The potentials have no explicit long-range electrostatics. PET-MAD's energies favour large dipoles more than r²SCAN's do, so it probably exaggerates differences between layers. The slab's free faces can set its gap. The melt's height is fixed by an assumed volume for each oxide, which the added thickness mostly repeats.", "note": "This is one small glass. Its step scatters from glass to glass by 0.6 to 1.2 V, depending on the layer, so only the mean of many is a prediction. A state's shares are as the DFT code divides it among the atoms, and another division would give other shares.", "zero_of_the_shifts": "The blank only adds HfO₂ to HfO₂, which should shift nothing, yet its vacuum step lies 0.26 ± 0.05 V from that of the stack with no layer, for an unknown cause. So the zero of these shifts is unsure by about that much, and those from the blank were mostly more negative than the measured ones.", "threshold_shift_of_all_cells_V": {"mean": -1.152, "standard_error": 0.093, "cells": 126, "mean_from_the_stack_with_no_layer": -0.889}, "r2SCAN": {"vacuum_step_hafnia_less_silica_eV": 0.273, "slab_gap_eV": 3.587, "highest_filled_state_shares": {"Si": 0.0, "O": 0.95, "Hf": 0.05, "Ba": 0.0, "Ge": 0.0}, "lowest_empty_state_shares": {"Si": 0.22, "O": 0.69, "Hf": 0.01, "Ba": 0.06, "Ge": 0.01}, "threshold_shift_V": -2.052, "largest_force_left_eV_per_angstrom": 0.071, "dopants": {"Ba": {"effective_coordination_number": 5.55, "oxygen_bond_angstrom": 2.713, "share_of_its_oxygens_on_Si": 0.32, "share_of_its_oxygens_on_Hf": 0.6}, "Ge": {"effective_coordination_number": 4.44, "oxygen_bond_angstrom": 1.825, "share_of_its_oxygens_on_Si": 0.0, "share_of_its_oxygens_on_Hf": 0.75}}, "Si_O_Si_bridges": 46, "oxygens_on_one_Si": 4, "O_O_bonds": 0}, "structure_from_the_learned_potentials": {"cell_angstrom": [10.5, 10.5, 30.0], "elements": "Si O O Si O O O O O O O O O O Si O O O O Si O Si O Si O O O Si O O Si O Si Si O O O O O Si O O Si Si Si Si Si O O O O O O Si Si O O O Si Si Si Si O O O O O O Si Si O O O O O Hf O O Hf Hf O O O Hf Hf O Hf O Hf O O Hf O O O O O O O O O O Hf Hf O Hf O Hf Hf Hf O O Hf O O O O O O O O Hf O O O O O O Hf O O Hf O Hf Hf O Hf O Hf Hf Hf O O O Ba Ge O O O Ba Ge O O O Ba O O Ba Ba O Ba O", "tags": "011000001100101101111111010100100110011011101011111001101100001100000110122221121212221222111222221221211121111121112211121121211222111122212122111111111111111111", "positions_angstrom": [[5.218, 5.362, 8.224], [10.089, 6.574, 12.575], [8.463, 3.513, 9.743], [4.324, 3.213, 6.335], [1.137, 1.319, 6.151], [6.629, 0.207, 6.353], [0.399, 10.289, 8.305], [4.559, 6.758, 7.665], [2.806, 3.973, 10.26], [8.873, 9.468, 9.448], [2.836, 3.386, 5.693], [2.194, 7.564, 6.881], [0.319, 8.008, 10.399], [7.838, 1.337, 8.47], [1.514, 3.254, 9.6], [8.903, 6.13, 10.24], [4.456, 1.588, 6.464], [8.545, 8.55, 11.71], [6.026, 7.141, 12.162], [8.835, 10.008, 10.963], [5.537, 5.629, 9.798], [4.454, 9.827, 9.639], [3.998, 8.938, 12.469], [5.808, 3.006, 11.904], [0.028, 6.51, 5.732], [10.336, 10.394, 11.419], [10.154, 7.907, 7.886], [9.546, 7.27, 11.26], [5.563, 3.87, 5.459], [4.366, 4.037, 7.757], [0.673, 1.201, 11.91], [4.326, 9.26, 6.512], [7.028, 4.199, 6.161], [9.377, 4.832, 9.352], [6.425, 9.784, 12.893], [3.38, 8.829, 8.877], [7.637, 2.713, 6.369], [5.61, 8.983, 10.42], [4.217, 3.085, 12.189], [1.472, 2.885, 6.429], [3.965, 5.676, 11.874], [6.451, 0.592, 15.262], [6.019, 0.662, 13.744], [0.607, 7.782, 6.562], [3.099, 4.249, 11.842], [0.201, 0.11, 6.684], [5.598, 8.693, 12.01], [6.37, 4.544, 12.06], [10.39, 2.047, 12.976], [6.508, 2.04, 13.004], [4.364, 0.711, 13.561], [1.792, 2.91, 8.021], [9.182, 0.542, 6.372], [5.522, 5.778, 11.41], [7.662, 2.087, 9.871], [9.522, 5.233, 7.782], [6.172, 2.51, 10.399], [1.151, 1.968, 10.53], [10.381, 8.952, 9.118], [7.81, 1.194, 6.869], [5.103, 0.162, 6.905], [3.623, 8.076, 7.451], [0.363, 4.38, 9.785], [8.046, 0.928, 10.98], [5.194, 0.178, 8.513], [0.514, 9.245, 5.848], [6.644, 5.122, 7.456], [0.252, 3.848, 5.956], [9.777, 5.136, 6.195], [3.493, 0.043, 12.345], [1.908, 4.481, 12.842], [8.309, 4.967, 5.473], [7.666, 7.877, 17.028], [5.445, 8.424, 22.716], [5.446, 5.706, 22.532], [1.948, 6.96, 24.114], [1.947, 5.706, 22.532], [1.775, 4.514, 18.916], [8.884, 5.778, 20.488], [5.443, 1.704, 24.105], [7.239, 4.602, 20.875], [3.693, 0.412, 24.47], [3.708, 9.802, 20.804], [7.194, 9.542, 23.002], [0.195, 4.297, 23.02], [1.942, 3.18, 22.723], [3.78, 8.501, 19.148], [7.191, 2.852, 24.54], [8.942, 1.705, 24.108], [8.944, 3.183, 22.727], [9.327, 1.878, 18.581], [3.671, 3.304, 19.07], [7.144, 1.745, 20.22], [7.194, 8.106, 24.536], [1.938, 0.456, 22.519], [8.948, 5.711, 22.538], [8.941, 0.458, 22.519], [1.946, 8.427, 22.716], [9.002, 7.21, 19.004], [0.192, 2.851, 24.541], [5.443, 0.454, 22.518], [0.271, 8.057, 17.15], [3.694, 4.294, 23.012], [1.972, 0.667, 20.404], [0.137, 4.516, 20.901], [5.488, 5.833, 20.392], [3.696, 8.108, 24.535], [2.016, 5.903, 20.438], [9.202, 6.175, 17.215], [0.204, 3.142, 19.279], [7.235, 9.766, 20.816], [3.658, 4.515, 20.836], [5.445, 6.958, 24.115], [0.197, 1.814, 20.754], [3.692, 7.069, 20.624], [5.485, 9.744, 18.86], [7.191, 0.41, 24.475], [3.698, 5.663, 24.487], [4.921, 1.85, 18.42], [3.683, 1.842, 20.622], [0.408, 5.195, 16.583], [3.695, 9.543, 22.998], [5.451, 7.246, 18.779], [2.518, 6.586, 15.812], [7.196, 5.663, 24.492], [0.391, 7.082, 20.562], [8.946, 8.429, 22.724], [0.132, 9.825, 20.856], [8.873, 0.71, 20.326], [5.445, 3.179, 22.721], [0.203, 5.664, 24.495], [1.941, 1.704, 24.107], [7.168, 7.066, 20.605], [5.425, 0.73, 20.291], [7.183, 8.442, 19.122], [7.902, 5.168, 16.217], [0.196, 9.545, 23.0], [0.19, 0.41, 24.476], [8.948, 6.962, 24.12], [0.143, 8.569, 19.254], [7.194, 4.297, 23.017], [3.496, 8.784, 17.065], [3.692, 2.852, 24.536], [0.199, 8.108, 24.534], [10.008, 4.271, 13.809], [1.942, 8.206, 16.382], [2.321, 6.828, 18.45], [3.826, 0.324, 10.768], [1.983, 0.433, 12.593], [7.195, 3.085, 17.92], [2.083, 5.401, 17.198], [1.617, 9.2, 15.018], [5.292, 4.592, 18.831], [1.912, 9.604, 19.0], [8.834, 9.883, 16.101], [1.897, 1.995, 18.765], [8.935, 9.744, 18.818], [5.49, 6.275, 16.471], [3.739, 0.744, 16.403], [3.343, 4.18, 16.998], [1.958, 7.263, 13.145], [9.222, 4.718, 18.717]]}, "structure_after_r2SCAN": {"cell_angstrom": [10.5, 10.5, 30.0], "elements": "Si O O Si O O O O O O O O O O Si O O O O Si O Si O Si O O O Si O O Si O Si Si O O O O O Si O O Si Si Si Si Si O O O O O O Si Si O O O Si Si Si Si O O O O O O Si Si O O O O O Hf O O Hf Hf O O O Hf Hf O Hf O Hf O O Hf O O O O O O O O O O Hf Hf O Hf O Hf Hf Hf O O Hf O O O O O O O O Hf O O O O O O Hf O O Hf O Hf Hf O Hf O Hf Hf Hf O O O Ba Ge O O O Ba Ge O O O Ba O O Ba Ba O Ba O", "tags": "011000001100101101111111010100100110011011101011111001101100001100000110122221121212221222111222221221211121111121112211121121211222111122212122111111111111111111", "positions_angstrom": [[5.218, 5.362, 8.224], [9.942, 6.572, 12.556], [8.449, 3.52, 9.742], [4.324, 3.213, 6.335], [1.137, 1.319, 6.151], [6.629, 0.207, 6.353], [0.399, 10.289, 8.305], [4.559, 6.758, 7.665], [2.856, 3.993, 10.175], [8.84, 9.44, 9.385], [2.836, 3.386, 5.693], [2.194, 7.564, 6.881], [0.282, 7.959, 10.379], [7.838, 1.337, 8.47], [1.536, 3.261, 9.6], [8.851, 6.129, 10.194], [4.456, 1.588, 6.464], [8.528, 8.595, 11.666], [6.072, 7.076, 12.116], [8.839, 10.022, 10.885], [5.537, 5.597, 9.792], [4.488, 9.794, 9.628], [4.032, 8.844, 12.407], [5.766, 2.943, 11.877], [0.028, 6.51, 5.732], [10.394, 10.366, 11.192], [10.154, 7.907, 7.886], [9.47, 7.268, 11.227], [5.563, 3.87, 5.459], [4.366, 4.037, 7.757], [0.735, 1.106, 11.85], [4.326, 9.26, 6.512], [7.028, 4.199, 6.161], [9.374, 4.828, 9.347], [6.44, 9.73, 12.805], [3.38, 8.829, 8.877], [7.637, 2.713, 6.369], [5.635, 8.896, 10.354], [4.176, 3.018, 12.153], [1.472, 2.885, 6.429], [3.985, 5.606, 11.887], [6.691, 0.491, 15.137], [6.059, 0.581, 13.711], [0.607, 7.782, 6.562], [3.082, 4.197, 11.783], [0.201, 0.11, 6.684], [5.629, 8.621, 11.95], [6.357, 4.471, 12.052], [10.416, 1.818, 12.97], [6.469, 1.976, 12.954], [4.391, 0.594, 13.566], [1.792, 2.91, 8.021], [9.182, 0.542, 6.372], [5.532, 5.714, 11.404], [7.654, 2.094, 9.862], [9.522, 5.233, 7.782], [6.153, 2.481, 10.364], [1.234, 1.97, 10.539], [10.381, 8.952, 9.118], [7.81, 1.194, 6.869], [5.103, 0.162, 6.905], [3.623, 8.076, 7.451], [0.353, 4.36, 9.791], [8.077, 0.947, 10.966], [5.194, 0.178, 8.513], [0.514, 9.245, 5.848], [6.644, 5.122, 7.456], [0.252, 3.848, 5.956], [9.777, 5.136, 6.195], [3.549, -0.053, 12.324], [1.806, 4.407, 12.653], [8.309, 4.967, 5.473], [7.486, 7.354, 16.489], [5.227, 7.918, 22.118], [5.228, 5.199, 21.934], [1.731, 6.454, 23.515], [1.73, 5.2, 21.934], [1.561, 4.057, 18.314], [8.63, 5.243, 19.909], [5.225, 1.198, 23.507], [7.001, 4.087, 20.281], [3.476, -0.095, 23.872], [3.458, 9.325, 20.198], [6.976, 9.036, 22.404], [-0.022, 3.791, 22.421], [1.725, 2.673, 22.125], [3.617, 8.026, 18.564], [6.974, 2.346, 23.941], [8.724, 1.198, 23.51], [8.727, 2.677, 22.128], [9.134, 1.368, 17.955], [3.47, 2.836, 18.482], [6.916, 1.241, 19.577], [6.976, 7.6, 23.937], [1.721, -0.05, 21.92], [8.731, 5.204, 21.94], [8.724, -0.049, 21.921], [1.729, 7.92, 22.117], [8.792, 6.719, 18.493], [-0.025, 2.345, 23.943], [5.226, -0.053, 21.92], [0.012, 7.486, 16.633], [3.477, 3.788, 22.414], [1.74, 0.189, 19.815], [-0.089, 4.022, 20.295], [5.273, 5.322, 19.79], [3.479, 7.602, 23.936], [1.809, 5.42, 19.865], [8.966, 5.71, 16.677], [-0.036, 2.668, 18.668], [7.062, 9.273, 20.234], [3.454, 4.023, 20.233], [5.228, 6.452, 23.516], [-0.023, 1.339, 20.143], [3.474, 6.576, 20.014], [5.299, 9.24, 18.331], [6.974, -0.096, 23.876], [3.48, 5.157, 23.888], [4.623, 1.325, 17.834], [3.432, 1.374, 20.042], [0.184, 4.71, 16.015], [3.478, 9.037, 22.4], [5.243, 6.742, 18.185], [2.27, 6.172, 15.243], [6.978, 5.157, 23.894], [0.227, 6.608, 20.0], [8.728, 7.923, 22.126], [-0.065, 9.348, 20.267], [8.646, 0.218, 19.731], [5.228, 2.672, 22.122], [-0.015, 5.158, 23.897], [1.724, 1.198, 23.508], [6.929, 6.558, 20.025], [5.188, 0.254, 19.704], [6.975, 7.943, 18.547], [7.771, 4.695, 15.545], [-0.021, 9.038, 22.402], [-0.028, -0.096, 23.877], [8.73, 6.455, 23.522], [-0.088, 8.071, 18.714], [6.977, 3.791, 22.419], [3.376, 8.322, 16.5], [3.475, 2.346, 23.937], [-0.018, 7.601, 23.936], [9.761, 4.114, 13.554], [1.75, 7.72, 16.036], [2.109, 6.385, 17.798], [3.911, 0.291, 10.773], [2.018, 0.28, 12.526], [6.948, 2.453, 17.199], [1.861, 4.92, 16.596], [1.336, 8.917, 14.814], [5.091, 4.086, 18.2], [1.674, 9.145, 18.34], [8.85, 9.405, 15.59], [1.665, 1.52, 18.129], [8.732, 9.249, 18.236], [5.285, 5.761, 15.894], [2.886, 0.394, 16.012], [3.105, 3.695, 16.369], [1.871, 7.169, 12.841], [8.958, 4.207, 18.118]]}, "run_times": ["melt and quench of 2 cells with the learned potential PET-MAD, 64 runs (162 atoms): 2,371 to 5,927 s each on 4 vCPUs (AMD EPYC, Intel Xeon).", "r²SCAN relaxation, 126 runs (162 atoms): 121 to 983 s each on 16 vCPUs (AMD EPYC, Intel Xeon).", "HSE06 single point, 4 runs (162 atoms): 377 to 1,024 s each on 16 vCPUs (AMD EPYC, Intel Xeon).", "r²SCAN relaxation (162 atoms): 635 s on 16 vCPUs (AMD EPYC)."]}